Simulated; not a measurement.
{"series": "Films of MgAg2In (space group Fm-3m) with diffuse faces", "what_changes": "the face and the current's direction", "about": "These values are gathered from the members' own records, and the series may have further members that aren't given here. A pair of members is compared in the methods that have both. The methods disagree on it if two put it in opposite orders, each by more than any stated margin, and it's otherwise too close to tell if one is within that margin. Signs are counted likewise. A percentage is null where the mean size is within the margin. Agreement between methods doesn't show that they're right.", "quantities": [{"quantity": "the resistivity at 10 nm and 295 K, in µΩ cm", "methods_and_checks": ["Plane-wave PAW DFT, on perfect crystals, each at its functional's own 0 K lattice. Each film or square line is a flawless single crystal at 295 K, with the bulk's bands, and with walls that are assumed to scatter every electron diffusely. Grain boundaries, liners, surface states and confinement are left out, so the narrowest widths only show that model's limit. It's solved in the relaxation-time approximation, in which each state takes the transport time of the nearest patch of the Fermi surface in the bulk's full Boltzmann solution for scattering by phonons. A mean is over 192 evenly spread orientations, as for long grains in series. This model passed its lab check on elemental metals' films. With diffuse faces the main method differed from 16 measured rises in resistivity of thin single-crystal films, of 6 elemental metals and nearly all from one laboratory, by 39% on average (12 too low), where our limit for passing is 50%, and gave about half of the one magnet's. It differed from 12 less certain values by a factor of 1.5 on average. An earlier study of this model missed a stricter limit on more films. Lines are unchecked. No compound has a firm check. The indices count a conventional cell whose a, b and c are 6.69, 6.69 and 6.69 Å. In RPBE the program warned that its phonons hadn't converged with their meshes. Its lattice has imaginary harmonic phonons at 295 K in RPBE, of up to 0.62i meV. Whether the real crystal keeps this structure wasn't calculated."], "members": [{"member": "(001), with the current along [110]", "r²SCAN": 12.8, "PBEsol": 13.4, "r²SCAN with spin–orbit coupling": 13.0}, {"member": "(001), with the current at right angles to [110]", "r²SCAN": 12.8, "PBEsol": 13.4, "r²SCAN with spin–orbit coupling": 13.0}, {"member": "(110), with the current along [1-10]", "r²SCAN": 10.2, "PBEsol": 10.3, "r²SCAN with spin–orbit coupling": 10.5}, {"member": "(110), with the current at right angles to [1-10]", "r²SCAN": 10.8, "PBEsol": 11.2, "r²SCAN with spin–orbit coupling": 11.1}, {"member": "(111), with the current along [10-1]", "r²SCAN": 12.8, "PBEsol": 12.9, "r²SCAN with spin–orbit coupling": 13.0}, {"member": "(111), with the current at right angles to [10-1]", "r²SCAN": 12.8, "PBEsol": 12.9, "r²SCAN with spin–orbit coupling": 13.0}], "agreement": {"margin": 0.1, "all methods": {"on_each_member's_sign": {"agree": 6, "disagree": 0}, "on_each_pair's_order": {"agree": 9, "disagree": 0, "too_close_to_tell": 6}}, "PBEsol against r²SCAN": {"on_each_member's_sign": {"agree": 6, "disagree": 0}, "on_each_pair's_order": {"agree": 9, "disagree": 0, "too_close_to_tell": 6}, "mean_difference": 0.317, "mean_absolute_difference_as_percent_of_the_mean_size": 2.6, "mean_absolute_difference_in_changes_between_members_as_percent_of_their_mean_size": 22.6}, "r²SCAN with spin–orbit coupling against r²SCAN": {"on_each_member's_sign": {"agree": 6, "disagree": 0}, "on_each_pair's_order": {"agree": 9, "disagree": 0, "too_close_to_tell": 6}, "mean_difference": 0.233, "mean_absolute_difference_as_percent_of_the_mean_size": 1.9, "mean_absolute_difference_in_changes_between_members_as_percent_of_their_mean_size": 4.2}}}]}